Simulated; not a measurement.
{"formula": "Y2Rh5AgGe2", "space_group": "P4/mbm", "property": "plasma frequency and Fermi velocity", "method": {"name": "r²SCAN", "program": "The DFT code and BoltzTraP2 26.3.1", "known_error": "In our tests on 28 metals, its plasma frequencies missed the measured ones by 13% in the median and were mostly too high, most of all in the magnets Fe and FeSn, at 1.7 and 2.6 times the measured."}, "notes": ["BoltzTraP2 interpolated the bands from 175 irreducible k-points. The sums over the Fermi surface are at 300 K, without spin–orbit coupling. The plasma frequency is Drude's, unscreened. All electrons are taken to have one mean free path λ, which isn't calculated. Correlations that make electrons heavier are left out."], "values": {"plasma_frequency_eV": 3.4, "rms_fermi_velocity_1e5_m_per_s": 4.1, "resistivity_times_mean_free_path_1e-16_ohm_m2": 19.6, "lowest_plasma_frequency_eV": 2.78, "highest_plasma_frequency_eV": 4.37, "resistivity_times_mean_free_path_along_best_axis_1e-16_ohm_m2": 12.3, "resistivity_times_mean_free_path_along_worst_axis_1e-16_ohm_m2": 27.8}, "structure": {"cell": {"a": 9.743, "c": 3.557}, "sites": [["Y", "4g", 0.1737, 0.6737, 0], ["Rh", "2c", 0, 0.5, 0.5], ["Rh", "8j", 0.0681, 0.2106, 0.5], ["Ag", "2a", 0, 0, 0], ["Ge", "4g", 0.3744, 0.8744, 0]], "relaxed_in": "r²SCAN", "starting_structure": "a calculated one from the Alexandria database"}, "ground_state": {"method": "r²SCAN", "program": "dft", "energy_above_hull_meV_per_atom": 67, "magnetic_order": "none"}, "notes_on_the_results": {"notes": ["The plasma frequency is 2.78 eV in the ab plane and 4.37 along c, with a root mean square of 3.40. On their own k-mesh, these sums have 0.44 states per eV and atom at the Fermi level.", "The resistivity times λ is 27.8 × 10⁻¹⁶ Ω m² in the ab plane and 12.3 along c, with a harmonic mean of 19.6."]}, "run_times": {"this_property": ["r²SCAN single point with band energies, 5 runs (20 atoms, 126 k-points): from 17 s (bands at 36 k-points) to 59 s (bands at 320 k-points) on 16 vCPUs (Intel Xeon), summing to 3.3 min.", "BoltzTraP2, band interpolation and Boltzmann transport, 3 runs (20 atoms, 9 bands): from 3 s (36 irreducible k-points) to 3 s (175 irreducible k-points) on 4 vCPUs (AMD EPYC), summing to 9 s.", "Together these used 54 vCPU-minutes."]}}